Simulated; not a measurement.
{"formula": "La2Pt9Zn", "space_group": "Cmmm", "property": "orbital make-up of the electronic states", "method": {"name": "r²SCAN, with Löwdin's projections of the states", "program": "our DFT code", "known_error": "In our tests on 61 crystals, our DFT code and VASP agreed within 0.05 eV on a centre and 1 point on a share nine times in ten, but another choice of orbitals often changes a share by 10 to 60% of itself, and typically moves a centre by 0.1 eV, or by 0.3 for an early metal's d and 0.7 for a metal's p."}, "notes": ["Our DFT code projects the states on free atoms' orbitals, made orthogonal by Löwdin's method, and our own script averages over energy, so counts and shares are approximate.", "A shell's centre is the mean energy of the middle 80% of its filled states, over all its element's atoms, and its marks are the means around their 10% and 90% points. Its count includes its share of the bonds, so a formally empty shell has one too.", "In our tests against measurement (in arXiv:1505.05245 and arXiv:2007.11150), r²SCAN put the d states of Zn and Cd 1.6 to 3.2 eV too high.", "Energies are from the Fermi level, and states are counted down to −12 eV, or −17 for La 5d and Zn 3d. A shell may have gaps between its marks, so its centre is a mean and needn't be a level. Weight in a distant band can pull a mark far out, and the centre too.", "Densities of states are of both spins, and are converged to about 5%, except beside narrow peaks and in dips. Those at the Fermi level are averaged over about 0.1 eV, so beside a steep edge they take in its tail.", "The rest of the states lies in shells that aren't named, such as most elements' outer s, or in no orbital, as between the atoms. Most metals' empty p shells aren't projected on, so their neighbours' counts and shares take in part of that weight.", "The d shell of La is wide enough to take in part of the neighbours' states, so its weight in the filled states and at the Fermi level can be too high.", "The f shell of La is empty in the free atom, so its count is mixed in from other states, and its weight in the filled states and at the Fermi level depends much on the projection.", "These states are calculated without spin–orbit coupling, which would split Pt 5d."], "values": {"filled_shells": {"La 5d": {"electrons_per_atom": 2.0, "centre_eV": -3.31, "lower_mark_eV": -6.1, "upper_mark_eV": -0.8}, "La 4f": {"electrons_per_atom": 0.2, "centre_eV": -2.19, "lower_mark_eV": -4.9, "upper_mark_eV": -0.5}, "Pt 5d": {"electrons_per_atom": 9.0, "centre_eV": -3.19, "lower_mark_eV": -5.6, "upper_mark_eV": -1.0}, "Zn 3d": {"electrons_per_atom": 10.0, "centre_eV": -7.16, "lower_mark_eV": -7.5, "upper_mark_eV": -6.2}}, "states_at_the_fermi_level_per_eV_per_atom": 0.43, "mean_states_per_eV_per_atom_in_ranges_from_the_fermi_level": {"−1.5 to 0 eV": 1.02, "−0.3 to 0 eV": 0.61, "0 to 0.3 eV": 0.45, "0 to 1.5 eV": 0.39}, "shares_at_the_fermi_level_percent": {"Pt 5d": 66, "La 5d": 10, "La 4f": 2, "the rest": 22}, "states_at_the_fermi_level_per_eV_per_atom_of_its_element": {"La 5d": 0.24, "La 4f": 0.05, "Pt 5d": 0.37, "Zn 3d": 0.01}}, "structure": {"cell": {"a": 5.464, "b": 9.195, "c": 8.85}, "sites": [["La", "4k", 0, 0, 0.2393], ["Pt", "2b", 0.5, 0, 0], ["Pt", "4e", 0.25, 0.25, 0], ["Pt", "4f", 0.25, 0.25, 0.5], ["Pt", "8n", 0, 0.3338, 0.2541], ["Zn", "2c", 0.5, 0, 0.5]], "relaxed_in": "r²SCAN", "starting_structure": "a guess, made by putting other elements into another crystal's structure, and relaxing or resizing it with learned potentials"}, "ground_state": {"method": "r²SCAN", "program": "our DFT code", "energy_above_hull_meV_per_atom": 0, "magnetic_order": "none"}, "notes_on_the_results": {"notes": ["Within 1.5 eV of the Fermi level the density of states, per eV and atom and averaged over about 0.1 eV, is highest (2.06) at the lower end of that range. Within 1.5 eV of the Fermi level it is lowest (0.21) at +0.80 eV."]}, "run_times": {"this_property": ["Our DFT code, r²SCAN single point with density of states (12 atoms, 256 k-points, 1,568-point k-mesh for the density of states): 73 s on 16 vCPUs (Intel Xeon)."]}}